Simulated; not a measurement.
{"formula": "NiCrSbO6", "space_group": "P4_2nm", "property": "effective masses", "method": {"name": "r²SCAN+U without spin–orbit coupling or phonons, as the bare bands' conductivity masses, averaged over each edge's carriers at 300 K", "program": "The DFT code and BoltzTraP2 26.3.1"}, "notes": ["A carrier's mass is the harmonic mean over directions.", "The distance to the next band is the least at one k-point, among the states within 0.1 eV of the edge.", "The moments are held in their order, which a real crystal may have lost at 300 K. Another order, even of nearly the same energy, can halve or double a heavy mass.", "Values are capped at 50 mₑ. A heavier mass is only rough, and the interpolation's noise can make it far too light.", "These masses can depend strongly on the U, and with the same U two codes differed by a quarter in one of our tests. Real carriers in such a crystal may hop as small polarons, which are left out.", "The remaining notes are on the crystal's structure and ground state.", "In our tests on oxides, the gap in r²SCAN with a U missed measured ones by 0.5 eV on average, and was about as often too wide as too narrow.", "r²SCAN+U can choose the wrong magnetic order, or give one to a crystal that really has none."], "caution": "Some of these results are doubtful; see the notes after them.", "values": {"electron_mass_mₑ": 3.3, "electron_masses_by_direction_mₑ": {"in the ab plane": 2.3, "along c": 31}, "electron_density_of_states_mass_mₑ": 6.5, "effective_density_of_conduction_states_at_300_K_per_cm3": 4.1e+20, "distance_to_the_next_conduction_band_of_its_spin_eV": 0.12, "hole_mass_mₑ": 2.5, "hole_masses_by_direction_mₑ": {"in the ab plane": 1.7, "along c": "over 50"}, "hole_density_of_states_mass_mₑ": 11, "effective_density_of_valence_states_at_300_K_per_cm3": 9.7e+20, "distance_to_the_next_valence_band_of_its_spin_eV": 0.0}, "structure": {"cell": {"a": 4.518, "c": 9.051}, "sites": [["Ni", "2a", 0, 0, 0], ["Cr", "2a", 0, 0, 0.3359], ["Sb", "2a", 0, 0, 0.6671], ["O", "4c", 0.1902, 0.1902, 0.4921], ["O", "4c", 0.1942, 0.1942, 0.1741], ["O", "4c", 0.2109, 0.2109, 0.8299]], "relaxed_in": "r²SCAN+U (U = 2.4 eV on Ni and 1 eV on Cr)", "starting_structure": "a calculated one from the Alexandria database"}, "ground_state": {"method": "r²SCAN+U", "program": "dft", "energy_above_hull_meV_per_atom": 122, "magnetic_order": "antiferromagnetic"}, "notes_on_the_results": {"notes": ["Holes: 1.69 mₑ in the ab plane and 200 along c, with a harmonic mean of 2.53. Their density-of-states mass, with all bands and valleys, is 11.4 mₑ. At the edge's own wavevector, the next band of its spin lies 0.15 eV lower. Among the states within 0.1 eV of the edge, that vertical distance falls to zero.", "The gap of these bands, 0.22 eV, is well under HSE06's, 0.96, but HSE06 can overstate the gaps of such compounds, so either may be the nearer.", "The real crystal may be a metal, without these band edges.", "The magnetic cell is twice as large as the crystal's primitive cell. That folds the bands, so the next band can be the same one, brought from another wavevector.", "The remaining notes are on the crystal's structure and ground state.", "The ground state's band edges weren't searched for again with spin–orbit coupling, so its gap with that may be too wide."], "on_the_method": {"known_error": "We have no test on magnets or on bands as narrow as its electrons', whose masses depend strongly on the functional and the U, and whose real carriers often hop as small polarons."}}, "run_times": {"this_property": ["r²SCAN+U single point with band energies, 9 runs (36 atoms, 100 k-points, spin-polarised): from 35 s (bands at 20 k-points) to 3.8 min (bands at 160 k-points) on 16 vCPUs, summing to 21 min.", "BoltzTraP2, band interpolation and Boltzmann transport (36 atoms, 18 bands, 477 irreducible k-points): 11 s on 4 vCPUs (AMD EPYC).", "Together these used 5.6 vCPU-hours."]}}